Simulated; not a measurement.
{"formula": "Sc5Se5S2", "space_group": "C2/m", "property": "electric field gradients and quadrupole couplings", "method": {"name": "r²SCAN", "program": "dft", "known_error": "In our tests on 74 crystals, 83 quadrupole couplings of various elements lay typically 10% from the measured ones, and within 25% four times in five, though small ones can be far off."}, "notes": ["The gradients are for atoms at rest. Vzz is the tensor's principal value of largest size. A coupling is the size of eQVzz/h, for the isotope's tabulated quadrupole moment Q (Stone, IAEA, INDC(NDS)-0833, 2021). A site's number counts its element's sites in the structure's order."], "caution": "Some of these results are doubtful; see the notes after them.", "values": {"sites": {"Sc1": {"Vzz_1e21_V_per_m2": -1.13, "asymmetry": 0.17, "Vzz_axis": "at 13° to its shortest bond (to S)", "isotope": "45Sc", "quadrupole_coupling_size_MHz": 5.99, "highest_NQR_line_MHz": 1.28}, "Sc2": {"Vzz_1e21_V_per_m2": 0.49, "asymmetry": 0.58, "Vzz_axis": "along its bonds to S and Se", "isotope": "45Sc", "quadrupole_coupling_size_MHz": 2.61, "highest_NQR_line_MHz": 0.54}, "Sc3": {"Vzz_1e21_V_per_m2": 2.51, "asymmetry": 0.59, "Vzz_axis": "at 88° to its shortest bond (to S)", "isotope": "45Sc", "quadrupole_coupling_size_MHz": 13.3, "highest_NQR_line_MHz": 2.76}, "Se1": {"Vzz_1e21_V_per_m2": -3.68, "asymmetry": 0.2}, "Se2": {"Vzz_1e21_V_per_m2": -4.84, "asymmetry": 0.52}, "Se3": {"Vzz_1e21_V_per_m2": -2.77, "asymmetry": 0.53}, "S": {"Vzz_1e21_V_per_m2": -1.45, "asymmetry": 0.85, "isotope": "33S", "quadrupole_coupling_size_MHz": 2.43, "highest_NQR_line_MHz": 1.35}}}, "structure": {"cell": {"a": 12.494, "b": 3.724, "c": 11.385, "beta": 104.89}, "sites": [["Sc", "2a", 0, 0, 0], ["Sc", "4i", 0.1099, 0, 0.4147], ["Sc", "4i", 0.3104, 0, 0.1885], ["Se", "2d", 0, 0.5, 0.5], ["Se", "4i", 0.2559, 0, 0.6455], ["Se", "4i", 0.3401, 0, 0.9484], ["S", "4i", 0.0388, 0, 0.7888]], "relaxed_in": "r²SCAN", "starting_structure": "a calculated one from the Alexandria database"}, "ground_state": {"method": "r²SCAN", "program": "dft", "energy_above_hull_meV_per_atom": 74, "magnetic_order": "none"}, "notes_on_the_results": {"notes": ["At Se1, Se2, Se3 and S, a coarser mesh of k-points may change the gradient by up to a quarter, or by 0.04 × 10²¹ V/m² where it is small.", "Where the asymmetry is near 1, Vzz's sign and axis say little."]}, "run_times": {"this_property": ["r²SCAN single point with electric field gradients, 2 runs (12 atoms): 14 s (400 k-points) and 26 s (800 k-points) on 16 vCPUs (AMD EPYC)."]}}